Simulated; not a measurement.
{"formula": "Cu2SBr2", "space_group": "C2/m", "property": "Bader charges", "method": {"name": "r²SCAN, with Bader's analysis of the density", "program": "our DFT code", "known_error": "In our tests on over 100 crystals, our DFT code's and VASP's mean charges of an element differed by 0.01 e in the median, and by about 0.3 e at most, in perchlorates, where our DFT code's match a calculation with all the electrons."}, "notes": ["A Bader charge is not an oxidation state: in a salt it's usually smaller, and in an alloy it also counts how the atoms share the space.", "Our own script averages the atoms' charges, and gives any maximum of the density on a bond between two like atoms of a non-metal or metalloid to those atoms.", "Electrons between the atoms, as in an electride, count as an atom's unless the density has a maximum there.", "The remaining notes are on the crystal's structure and ground state.", "r²SCAN binds monovalent Cu in halides too weakly against divalent Cu and the metal, by 0.3 to 0.5 eV for each Cu atom in our tests against measurement. So it makes the real CuCl, CuBr and CuI unstable, and halides with less Cu too stable."], "values": {"mean_charges_e": {"Cu": 0.64, "S": -0.28, "Br": -0.5}, "mean_basin_volumes_Å3": {"Cu": 14.6, "S": 25.2, "Br": 31.8}}, "structure": {"cell": {"a": 14.671, "b": 3.965, "c": 10.853, "beta": 131.63}, "sites": [["Cu", "4i", 0.0281, 0, 0.2887], ["Cu", "4i", 0.253, 0, 0.2326], ["S", "4i", 0.0647, 0, 0.1244], ["Br", "4i", 0.1811, 0, 0.8168], ["Br", "4i", 0.3792, 0, 0.5382]], "relaxed_in": "r²SCAN", "starting_structure": "a calculated one from the Alexandria database"}, "ground_state": {"method": "r²SCAN", "program": "our DFT code", "energy_above_hull_meV_per_atom": 56, "magnetic_order": "none"}, "run_times": {"this_property": ["Our DFT code, r²SCAN single point with Bader charges (10 atoms, 432 k-points): 24 s on 16 vCPUs (Intel Xeon)."]}}